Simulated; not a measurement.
{"formula": "Ga2Te2S", "space_group": "Imm2", "property": "refractive index and optical absorption", "method": {"name": "r²SCAN+rVV10 by independent particles, moved to HSE06's gap, without excitons, local fields, phonons or spin–orbit coupling", "program": "dft", "known_error": "In our tests on 54 crystals with direct gaps over 1.2 eV, it missed the refractive index measured below the gap by 3% on average, while Abbe numbers were about a quarter too high, and absorption near the edge was often only half the measured."}, "notes": ["If p, d or f levels of Te form a band edge, spin–orbit coupling mixes them, which can shrink the spread between polarisations.", "The onsets share the error of HSE06's gap. In our tests on 150 semiconductors to which it gave 1 to 4 eV, HSE06 missed the measured gap by 0.3 eV on average, and was up to about 1 eV too narrow in ionic ones.", "The remaining notes are on the crystal's structure and ground state.", "The gap in r²SCAN+rVV10 is typically 20 to 30% too narrow, by our tests.", "With spin–orbit coupling a gap in r²SCAN+rVV10 is usually too narrow, so it needn't be nearer the real one than the gap without."], "caution": "Some of these results are doubtful; see the notes after them.", "values": {"refractive_index_at_long_wavelengths": 2.8, "electronic_permittivity": 7.86, "refractive_index_at_589_nm": 3.14, "refractive_index_at_589_nm_by_polarisation": {"along a": 3.19, "along b": 3.19, "along c": 3.03}, "birefringence_at_long_wavelengths": 0.108, "birefringence_at_589_nm": 0.16, "abbe_number": null, "onset_of_direct_absorption_at_1_per_μm_eV": 2.51, "onset_above_band_gap_eV": 0.27, "onset_of_direct_absorption_at_10_per_μm_eV": 2.89, "direct_absorption_at_589_nm_per_μm": 0, "efficiency_of_an_ideal_solar_cell_0.5_μm_thick_by_direct_absorption_percent": 11.0}, "structure": {"cell": {"a": 4.109, "b": 11.98, "c": 5.752}, "sites": [["Ga", "4d", 0, 0.1501, 0], ["Te", "4d", 0, 0.3463, 0.2066], ["S", "2a", 0, 0, 0.2287]], "relaxed_in": "r²SCAN+rVV10", "starting_structure": "a calculated one, made by putting other elements into a structure from the Materials Project or the Crystallography Open Database and relaxing it with the learned potential PET-OMat"}, "ground_state": {"method": "r²SCAN+rVV10", "program": "dft", "energy_above_hull_meV_per_atom": 35, "magnetic_order": "none"}, "notes_on_the_results": {"notes": ["Every transition is moved up by 0.49 eV, which makes the least direct gap 2.43 eV, as in HSE06. The band gap in HSE06 is 2.24 eV, and without phonons nothing is absorbed between the two.", "The transition across r²SCAN+rVV10's least direct gap, at Γ, is allowed: its Kane energy 2|p|²/m is 3.68 eV, as a mean over polarisations (11 along a, 0.00 along b and 0.00 along c). Another strong transition lies only 0.10 eV higher, and isn't counted.", "Some polarisation reaches 1 per μm at 2.45 eV, and at 2.69 eV all of them do, a spread of 0.24 eV. By axis, it is first reached at 2.45 eV along a, 2.57 eV along b and 2.69 eV along c.", "Up to 9 eV, the mean ε₂, smoothed, has peaks of 9.7 at 3.5 eV and 14 at 5.2 eV.", "The mean index rises by 0.4172 from 656 to 486 nm, for an Abbe number of 5.1, which doesn't count, since the crystal absorbs at or near those wavelengths.", "Sunlight (AM1.5G) offers 9.9 mA/cm² above the band gap of 2.24 eV, of which a film 500 nm thick on a mirror, with no reflection at its front, absorbs 6.2 by direct transitions. With only the radiative loss of a perfect absorber with that gap, a film's efficiency would be 11.0%.", "Spin–orbit coupling, which is left out, narrows the least direct gap by 0.21 eV, and may move the onsets by as much."]}, "run_times": {"this_property": ["HSE06 single point with band energies (5 atoms, 72 k-points, bands at 4 k-points): 19 s on 16 vCPUs (AMD EPYC).", "r²SCAN+rVV10 single point with independent-particle optics, 2 runs (5 atoms, 128 k-points): 18 s (1 k-point for the optics, 10 empty bands) and 74 s (26 empty bands) on 4 vCPUs (AMD EPYC).", "Together these used 11 vCPU-minutes."]}}